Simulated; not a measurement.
{"formula": "AgCuZnSiTe4", "space_group": "I-4", "property": "point defect", "of": {"defect": "Cr on Zn's site"}, "method": {"name": "HSE06 supercell at one k-point, with the atoms held where r²SCAN+rVV10 left them after a search in PBEsol, and corrected for its size", "program": "VASP 6.6.1, with our DFT code for the band gap and the permittivities, our DFT code for the step to the valence-band top, and pydefect 0.10.1 for the correction", "known_error": "Twelve levels of V to Ni in five semiconductors, none an oxide or halide, lay 0.2 eV too near the valence band on average and up to 0.75. Any check of this hybrid's levels against measurement, here or in the notes, used r²SCAN's step from the supercell's highest filled level to the valence-band top. None was repeated with the hybrid's own step, which is used here. That step is calculated in our DFT code, and is taken to be the same in VASP."}, "notes": ["Where Cr has a partly filled d or f shell, its levels are less sure, since its structures and spins come from semilocal functionals, and a hybrid too can misplace such a shell.", "Only the nearest neighbours are listed, so longer bonds may be left out.", "The remaining notes are on the crystal's structure and ground state.", "The ground state's two gaps alone don't show whether spin–orbit coupling has inverted the bands.", "r²SCAN+rVV10 puts Cu's and Ag's filled d levels too high, so such a compound's gap is typically 0.6 to 1.1 eV too narrow, and can close.", "With spin–orbit coupling a gap in r²SCAN+rVV10 is usually too narrow, unless the bands are inverted, so it needn't be nearer the real one than the gap without."], "caution": "Some of these results are doubtful; see the notes after them.", "values": {"host_band_gap_eV": 0.98, "stable_charges": [0, -1], "transition_levels": [{"charges": "0/-1", "above_valence_band_eV": 0.69, "below_conduction_band_eV": 0.29}]}, "structure": {"cell": {"a": 6.038, "c": 12.176}, "sites": [["Ag", "2a", 0, 0, 0], ["Cu", "2b", 0, 0, 0.5], ["Zn", "2c", 0, 0.5, 0.25], ["Si", "2d", 0, 0.5, 0.75], ["Te", "8g", 0.228, 0.2461, 0.6266]], "relaxed_in": "r²SCAN+rVV10", "starting_structure": "a calculated one from the Open Quantum Materials Database"}, "ground_state": {"method": "r²SCAN+rVV10", "program": "our DFT code", "energy_above_hull_meV_per_atom": 28, "magnetic_order": "none"}, "notes_on_the_results": {"notes": ["Charges from +4 to −2 were calculated, in a supercell of 48 atoms whose images lie 11.3 Å apart. There, at one mean-value k-point, away from Γ, VASP relaxed 36 defect structures with PBEsol, and then, with r²SCAN+rVV10, the best at each charge that the defect held. A relaxation stops, often at its first step in the second functional, once it is predicted to gain under 4 meV more in the first or 8 meV in the second, and that gain is counted. One that runs out of steps may have up to 50 meV left. The size correction (after Kumagai and Oba) uses a static permittivity of 11.1 to 11.9 by axis, from our DFT code's perturbation theory with r²SCAN. That functional gives this crystal a direct gap of only 0.48 eV, so the permittivity is a rough one, from a coarse k-mesh that avoids the points of high symmetry.", "VASP then ran HSE06 on three of the defect's structures and on the perfect cell, with the atoms held. Those are the states that were stable in r²SCAN or might become so, with any other spin that lay lowest in PBEsol but that neither of the two could hold, and the hybrid hasn't tested any other charge. The valence-band top is the perfect cell's highest level, moved by HSE06's own step from its k-point to the true top, and the gap of 1.0 eV is HSE06's by our DFT code. These values leave out spin–orbit coupling, which narrows the ground state's gap by 0.17 eV. The step from the perfect cell's highest filled level to the valence-band top is 0.35 eV, by two HSE06 runs in our DFT code on r²SCAN+rVV10's structures: the perfect supercell at its one k-point, and the crystal's own cell on a k-mesh. Having only one k-point shifts that level, usually downwards through the exact exchange, and counting the step from it cancels that error.", "As the Fermi level rises through the gap, the defect's charge goes from 0 to −1. (0/−1) lies 0.69 eV above the valence-band top and 0.29 eV below the conduction-band bottom. No positive state was found to be stable in the gap (though the crossing (+1/0) lies only 0.29 eV inside the valence band).", "Counting from the valence-band top, the study from r²SCAN+rVV10's energies, in the same gap, has (0/−1) at 0.70 eV.", "At a charge of 0, with four unpaired electrons and 94% of the atoms' spin on one Cr, it has 4 Te at 2.72 Å, where Zn had 4 Te at 2.68 Å. At a charge of −1, with five unpaired electrons and 94% of the atoms' spin on one Cr, it has 4 Te at 2.74 Å, where Zn had 4 Te at 2.68 Å."]}, "run_times": {"this_property": ["Our DFT code, r²SCAN single point, 2 runs (8 atoms): 7 s (4×4×4 k-mesh) and 31 s (200 k-points) on 4 vCPUs (Intel Xeon).", "Our DFT code, r²SCAN single point with band energies, 3 runs (8 atoms): from 6 s (5×5×5 k-mesh, bands at 3 k-points) to 46 s (5×5×5 k-mesh, bands at 97 k-points) on 4 vCPUs, summing to 63 s.", "Our DFT code, HSE06 single point with band energies (8 atoms, 75 k-points, bands at 2 k-points): 2.1 min on 16 vCPUs (AMD EPYC).", "Our DFT code, HSE06 single point (8 atoms, 75 k-points): 58 s on 16 vCPUs (AMD EPYC).", "Our DFT code, r²SCAN DFPT permittivity and Born charges with their ground state (8 atoms, 4×4×4 k-mesh): 3.7 min on 16 vCPUs (AMD EPYC).", "Our DFT code, r²SCAN DFPT Γ-point phonons with their ground state (8 atoms, 4×4×4 k-mesh): 13 min on 16 vCPUs (AMD EPYC).", "pydefect, finite-size charge corrections, 36 runs: 2 to 3 s each on 4 vCPUs (AMD EPYC), summing to 81 s.", "Our DFT code, HSE06 single point of the perfect supercell for the step to the valence-band top (48 atoms, 1 k-point): 16 s on 16 vCPUs (Intel Xeon).", "Our DFT code, HSE06 single point with band edges for the step to the valence-band top (8 atoms, 100 k-points): 26 s on 16 vCPUs (Intel Xeon).", "Its runs, timed or not, include those on the perfect crystal, and the semilocal search for the defect's structures."]}}